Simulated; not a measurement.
{"title": "The residual resistivity of Ni2Al3 (D513) with O between the sites (begun near sites of Ni, with those atoms pushed between the sites instead), 3.0 for each 100 of all its sites", "composition, at.%": {"Al": 58.3, "Ni": 38.8, "O": 2.9}, "the perfect crystal": "Ni2Al3 (D513), P-3m1 (164)", "series": ["The residual resistivity of Ni2Al3 (D513) with O between the sites (begun near sites of Ni, with those atoms pushed between the sites instead)", "The residual resistivity of Ni2Al3 (D513) with defects, about 3 for each 100 of all the crystal's sites", "The residual resistivity of conductors with O between the sites, about 3 for each 100 of all the crystal's sites"], "method": "The Kubo–Greenwood formula, summed by our own script on the levels and velocities of plane-wave PAW DFT in VASP 6.6.1, in r²SCAN, PBEsol and LDA, all on structures that PBEsol relaxed at 520 eV on 2×2×2 k-points. Each method has one self-consistent run on each cell, on 8 other inequivalent k-points, at 400 eV, with a Gaussian smearing of 0.1 eV and the PBE PAW datasets O, Al and Ni. These cells have no spin, since PBEsol, begun with parallel moments, had kept none over 0.15 μB by the end of its relaxation, though its iterations can lose weak ones. A periodic cell conducts perfectly by itself, so each one's conductivity, as a mean over directions, was summed with an added scattering rate η of 0.1 to 0.5 eV (a Lorentzian's half width), and fitted to 1/(ρ + aη) + cη. The result is the cells' mean ρ, and the extrapolation is our own. The atoms are at rest, so it leaves out phonons, as well as grain boundaries, surfaces, spin–orbit coupling and localisation beyond the cell.", "structures found by": "Three supercells of different shapes each had 120 Al and 80 Ni sites. In each, 6 O atoms were put at random, but at least 2.45 Å apart, on images of one place. That is the lowest form that we know for a lone one in r²SCAN, in which it has pushed one Ni atom out of its site, as the learned potential PET-MAD then relaxed it. Each guest's neighbours began displaced as the lone one's are, some by over 0.6 Å. Each cell was shaken and relaxed on PET-MAD, and PBEsol then relaxed its atoms and its cell. The disorder is frozen in, and wasn't annealed. We didn't calculate whether the crystal would hold so much, or would hold it in this form, so a real film may instead have other defects, clusters or a second phase.", "our tests": "We compared about 680 of our results with about 3 defects for each 100 sites, in PBEsol, with the dilute limit by another method and program, which they needn't match exactly. In hosts with ample carriers, about 530 defects with no spin gave a median of 0.99 times that limit, with four fifths between 0.78 and 1.22 times, and all between 0.3 and 2.5. Another 70 weak scatterers, whose limit is under 5 µΩ·cm, gave 0.8 to 2.3 times, and 34 that were run with spin 0.2 to 1.9. In semimetals and other hosts with few carriers, 46 gave 0.1 to 3.3 times. That leaves out the cases that we call unresolved and ten whose guests lay in another place, and no larger amount was compared. The functionals share these errors, so their spread is no bound on them.", "lab check": "This method narrowly passed its lab check on crystals. r²SCAN (or PBEsol, for three with moments) was off by a factor of 1.32 on average, where our limit for passing is 1.35, against the measured residual resistivities of 21 crystals with 2 to 26% of vacancies or solutes. It gave 0.6 to 1.3 times the measured value, but 3.5 times for one nitride whose perfect crystal is unstable. It put in the right order all ten pairs that differ only in amount, and whose measured values differ by over 20%. None had interstitials or exchanged atoms, and none was of NiAl, TiN, Ru, Mo, Rh or Ir.", "doubts": ["Some of these results are doubtful; see the notes after them."], "results": {"r²SCAN": {"the residual resistivity, in µΩ·cm": 72.4, "the same from each cell alone, µΩ·cm": [67.2, 77.0, 72.9], "the same from η of 0.2 to 0.6 eV, µΩ·cm": 75.9, "the same for the perfect crystal, which should give zero, µΩ·cm": 0.9, "states at the Fermi level, per eV and atom": 0.28, "the perfect crystal's states there": 0.25}, "PBEsol": {"the residual resistivity, in µΩ·cm": 67.5, "the same from each cell alone, µΩ·cm": [63.2, 70.6, 68.7], "the same from η of 0.2 to 0.6 eV, µΩ·cm": 70.8, "the same for the perfect crystal, which should give zero, µΩ·cm": 1.0, "states at the Fermi level, per eV and atom": 0.31, "the perfect crystal's states there": 0.28}, "LDA": {"the residual resistivity, in µΩ·cm": 66.6, "the same from each cell alone, µΩ·cm": [62.7, 69.4, 67.7], "the same from η of 0.2 to 0.6 eV, µΩ·cm": 69.9, "the same for the perfect crystal, which should give zero, µΩ·cm": 1.0, "states at the Fermi level, per eV and atom": 0.31, "the perfect crystal's states there": 0.28}}, "the methods' range, as % of their mean": 8, "the resistivity over the number of defects for each 100 of all the sites, µΩ·cm": {"r²SCAN": 24, "PBEsol": 22, "LDA": 22}, "each element's rough share of the states at the Fermi level within the atoms' spheres, in r²SCAN, %": {"Al": 14, "Ni": 84, "O": 1}, "cells with as many guests that began elsewhere (each has its own random arrangements)": {"begun at the place that a learned potential chose": {"r²SCAN": {"their mean energy over these cells', eV for each guest": 0.75, "the residual resistivity, in µΩ·cm": 54.7}, "PBEsol": {"their mean energy over these cells', eV for each guest": 0.8, "the residual resistivity, in µΩ·cm": 51.9}, "LDA": {"their mean energy over these cells', eV for each guest": 0.82, "the residual resistivity, in µΩ·cm": 51.7}}, "begun at the place that a DFT search chose": {"r²SCAN": {"their mean energy over these cells', eV for each guest": 0.75, "the residual resistivity, in µΩ·cm": 49.4}, "PBEsol": {"their mean energy over these cells', eV for each guest": 0.7, "the residual resistivity, in µΩ·cm": 48.8}, "LDA": {"their mean energy over these cells', eV for each guest": 0.7, "the residual resistivity, in µΩ·cm": 48.7}}}, "the relaxed cells, in PBEsol": {"density, g/cm³": 4.92, "the perfect crystal's density, g/cm³": 4.89, "swelling over the perfect crystal with as many sites, % by volume (unsure by 0.5 points or more)": 0.6, "a guest's mean number of host atoms within 1.25 times its distance from the second nearest": {"Al": 3.9}, "the largest principal strain of any cell against the perfect crystal, at equal volumes, % (unsure by up to 2 points)": 0.5, "rms move of the atoms from their sites, Å": 0.52, "shortest and typical distance from an atom of the first element to the nearest of the second, Å": {"O–O": [2.51, 4.87], "O–Ni": [3.0, 3.14], "O–Al": [1.82, 1.85], "Ni–Ni": [2.6, 2.69], "Ni–Al": [2.36, 2.41], "Al–Al": [2.62, 2.71]}}, "the first cell": {"vectors, Å": [[-6.018, 10.402, 4.875], [12.04, 6.919, 0.038], [-2.049, 3.453, -14.647]], "atoms, Å": [["O", 5.14, 7.78, -6.5], ["O", 6.85, 12.22, -3.7], ["O", -3.15, 11.15, -6.5], ["O", 7.15, 10.79, -6.33], ["O", 6.09, 15.98, -11.4], ["O", -1.91, 11.74, 1.66], ["Al", 3.99, 20.74, -9.7], ["Al", -2.06, 5.72, -11.42], ["Al", -0.05, 4.59, -12.9], ["Al", 9.95, 10.36, -9.64], ["Al", -1.98, 5.79, -6.53], ["Al", -0.04, 4.63, -8.01], ["Al", -1.94, 3.43, -4.81], ["Al", -1.95, 5.84, -1.68], ["Al", -0.02, 4.66, -3.16], ["Al", -2.0, 3.46, 0.01], ["Al", -4.02, 9.31, -11.5], ["Al", -2.08, 8.05, -12.91], ["Al", 7.94, 13.85, -9.76], ["Al", -3.98, 9.39, -6.54], ["Al", -2.0, 8.1, -8.04], ["Al", 7.87, 13.64, -4.71], ["Al", -4.01, 9.25, -1.71], ["Al", -2.02, 8.08, -3.15], ["Al", -4.0, 6.94, -0.03], ["Al", -4.03, 9.26, 3.18], ["Al", -1.99, 8.13, 1.7], ["Al", 5.99, 17.2, -9.94], ["Al", -6.16, 12.74, -6.58], ["Al", -4.0, 11.55, -8.11], ["Al", -5.97, 10.45, -4.89], ["Al", 0.01, 2.3, -6.57], ["Al", -4.03, 11.53, -3.22], ["Al", -6.02, 10.4, 0.0], ["Al", -0.03, 2.27, -1.66], ["Al", -3.91, 11.54, 1.71], ["Al", 2.09, 3.45, -4.93], ["Al", 1.97, 5.88, -1.69], ["Al", 4.0, 4.73, -3.17], ["Al", 1.99, 3.45, 0.16], ["Al", -0.06, 9.21, -11.47], ["Al", 1.95, 8.05, -12.92], ["Al", -0.08, 6.89, -9.74], ["Al", -0.05, 9.23, -6.58], ["Al", 1.94, 8.07, -8.05], ["Al", 0.0, 6.95, -4.87], ["Al", -0.01, 9.24, -1.73], ["Al", 2.02, 8.12, -3.18], ["Al", 0.01, 6.95, 0.03], ["Al", 0.03, 9.23, 3.17], ["Al", 2.0, 8.09, 1.71], ["Al", -2.03, 10.39, -9.76], ["Al", -1.97, 12.65, -6.58], ["Al", -0.02, 11.54, -8.04], ["Al", -2.14, 10.45, -4.89], ["Al", -2.04, 12.69, -1.65], ["Al", -0.03, 11.56, -3.16], ["Al", -1.99, 10.54, 0.06], ["Al", -2.0, 12.66, 3.26], ["Al", -0.01, 11.48, 1.73], ["Al", -4.06, 13.84, -9.73], ["Al", 1.95, 5.74, -11.44], ["Al", -2.06, 14.98, -8.02], ["Al", -4.04, 13.82, -4.74], ["Al", 2.0, 5.78, -6.59], ["Al", -2.0, 15.02, -3.14], ["Al", -0.01, 13.85, 4.89], ["Al", 3.95, 9.2, -11.49], ["Al", 5.98, 8.04, -12.92], ["Al", 3.95, 6.88, -9.79], ["Al", 3.91, 9.23, -6.62], ["Al", 5.92, 8.05, -8.14], ["Al", 4.12, 7.06, -4.94], ["Al", 4.04, 9.22, -1.72], ["Al", 6.03, 8.12, -3.25], ["Al", 4.0, 6.91, -0.01], ["Al", 1.89, 12.66, -11.47], ["Al", 3.93, 11.44, -12.96], ["Al", 1.95, 10.37, -9.78], ["Al", 1.99, 12.69, -6.61], ["Al", 3.95, 11.5, -8.07], ["Al", 1.95, 10.4, -4.9], ["Al", 1.93, 12.72, -1.7], ["Al", 3.85, 11.53, -3.18], ["Al", 2.04, 10.4, -0.05], ["Al", 1.99, 12.7, 3.18], ["Al", 3.93, 11.58, 1.67], ["Al", -0.02, 13.85, -9.75], ["Al", -0.06, 16.12, -6.61], ["Al", 1.96, 15.0, -8.05], ["Al", -0.02, 13.85, -4.88], ["Al", 5.95, 5.88, -6.56], ["Al", 1.93, 14.97, -3.2], ["Al", -0.06, 13.84, -0.11], ["Al", 6.03, 5.79, -1.71], ["Al", 1.98, 15.0, 1.74], ["Al", 7.95, 6.92, -4.77], ["Al", 8.03, 9.15, -1.62], ["Al", 10.11, 8.06, -3.08], ["Al", 8.02, 6.92, 0.07], ["Al", 5.95, 12.57, -11.43], ["Al", 7.99, 11.52, -12.87], ["Al", 5.94, 10.34, -9.75], ["Al", 5.77, 12.81, -6.63], ["Al", 7.85, 11.48, -7.95], ["Al", 6.17, 10.65, -4.73], ["Al", 6.14, 12.66, -1.83], ["Al", 8.36, 11.34, -3.05], ["Al", 6.02, 10.39, -0.14], ["Al", 6.07, 12.72, 3.19], ["Al", 8.03, 11.57, 1.68], ["Al", 4.02, 13.87, -9.71], ["Al", 3.96, 16.08, -6.56], ["Al", 5.94, 15.0, -8.21], ["Al", 4.07, 13.82, -4.87], ["Al", 4.02, 16.22, -1.63], ["Al", 5.97, 15.18, -3.17], ["Al", 3.98, 13.88, 0.14], ["Al", 4.01, 16.15, 3.2], ["Al", 6.03, 15.01, 1.73], ["Al", 1.94, 17.3, -9.77], ["Al", 7.96, 9.23, -11.42], ["Al", 3.86, 18.48, -8.03], ["Al", 1.98, 17.29, -5.03], ["Al", 8.04, 9.16, -6.46], ["Al", 4.08, 18.49, -3.14], ["Ni", -0.02, 2.28, 0.77], ["Ni", -0.04, 4.56, -10.44], ["Ni", -2.15, 5.75, -8.94], ["Ni", -0.01, 4.62, -5.58], ["Ni", -1.97, 5.78, -4.13], ["Ni", 0.04, 4.61, -0.71], ["Ni", -1.97, 5.77, 0.7], ["Ni", -2.11, 8.06, -10.47], ["Ni", -4.03, 9.23, -8.98], ["Ni", -2.13, 8.05, -5.57], ["Ni", -4.05, 9.1, -4.12], ["Ni", -2.0, 8.13, -0.7], ["Ni", -4.0, 9.26, 0.71], ["Ni", -4.03, 11.54, -10.5], ["Ni", -6.04, 12.59, -9.0], ["Ni", 5.92, 17.28, -7.43], ["Ni", -6.06, 12.73, -4.16], ["Ni", -4.06, 11.52, -0.75], ["Ni", 0.13, 2.33, -4.1], ["Ni", -4.03, 11.57, 4.2], ["Ni", 2.02, 5.77, -4.16], ["Ni", 3.96, 4.56, -0.75], ["Ni", 2.0, 5.78, 0.74], ["Ni", 1.94, 8.06, -10.47], ["Ni", -0.06, 9.22, -9.04], ["Ni", 1.99, 8.1, -5.58], ["Ni", -0.05, 9.26, -4.18], ["Ni", 2.02, 8.1, -0.72], ["Ni", 0.02, 9.26, 0.69], ["Ni", -0.04, 11.54, -10.48], ["Ni", -2.03, 12.72, -9.06], ["Ni", -0.04, 11.54, -5.58], ["Ni", -1.98, 12.74, -4.1], ["Ni", 0.06, 11.52, -0.75], ["Ni", 1.97, 3.54, -2.32], ["Ni", -2.02, 15.0, -10.45], ["Ni", 1.97, 5.73, -13.87], ["Ni", -2.07, 14.94, -5.59], ["Ni", 1.96, 5.76, -9.03], ["Ni", 4.03, 4.7, -5.58], ["Ni", 5.99, 5.74, 0.7], ["Ni", 5.95, 8.04, -10.51], ["Ni", 3.94, 9.23, -9.09], ["Ni", 2.02, 17.31, -2.55], ["Ni", 4.02, 9.37, -4.14], ["Ni", 6.02, 8.06, -0.72], ["Ni", 4.04, 9.26, 0.71], ["Ni", 3.94, 11.57, -10.51], ["Ni", 1.97, 12.68, -9.05], ["Ni", 4.01, 11.51, -5.61], ["Ni", 2.01, 12.72, -4.18], ["Ni", 4.05, 11.63, -0.8], ["Ni", 1.92, 12.71, 0.73], ["Ni", 2.04, 14.98, -10.51], ["Ni", -0.05, 16.14, -9.05], ["Ni", 1.98, 14.97, -5.62], ["Ni", 0.0, 16.17, -4.17], ["Ni", 2.01, 15.07, -0.74], ["Ni", 5.99, 5.68, -4.12], ["Ni", 1.99, 15.01, 4.18], ["Ni", 8.12, 9.15, -4.01], ["Ni", 10.04, 8.06, -0.63], ["Ni", 7.98, 9.28, 0.82], ["Ni", 7.94, 11.51, -10.4], ["Ni", 5.99, 12.68, -9.02], ["Ni", 7.96, 13.9, -7.23], ["Ni", 4.02, 13.87, -2.35], ["Ni", 8.06, 11.56, -0.69], ["Ni", 6.0, 12.66, 0.72], ["Ni", 5.94, 10.34, 2.36], ["Ni", 3.94, 16.21, -8.99], ["Ni", 6.08, 15.07, -5.67], ["Ni", 3.95, 16.15, -4.11], ["Ni", 5.99, 14.95, -0.74], ["Ni", 4.01, 16.19, 0.78], ["Ni", 3.98, 18.44, -10.46], ["Ni", 7.97, 9.22, -13.9], ["Ni", 4.02, 18.44, -5.58], ["Ni", 7.97, 9.13, -8.95], ["Ni", 9.99, 8.08, -5.53]]}, "notes_on_the_results": {"doubts": ["A relaxation stopped early, with forces of up to 0.27 eV/Å and pressures of up to 0.7 GPa."]}, "run_times": ["relaxations with the learned potential PET-MAD, and not DFT, 5 runs (91 to 206 atoms): 14 to 86 s each on 4 vCPUs (AMD EPYC, Intel Xeon).", "PBEsol test for moments, in VASP, 4 runs (200 to 206 atoms): 869 to 2,588 s each on 32 vCPUs (Intel Xeon).", "PBEsol relaxation, in VASP, 7 runs (200 to 206 atoms): 1,432 to 7,509 s each on 32 vCPUs (AMD EPYC, Intel Xeon).", "r²SCAN single point with optical matrix elements, in VASP, 6 runs (200 to 206 atoms): 2,113 to 6,690 s each on 32 vCPUs (AMD EPYC, Intel Xeon).", "PBEsol single point with optical matrix elements, in VASP, 6 runs (200 to 206 atoms): 1,260 to 2,590 s each on 32 vCPUs (AMD EPYC).", "LDA single point with optical matrix elements, in VASP, 6 runs (200 to 206 atoms): 1,073 to 2,099 s each on 32 vCPUs (AMD EPYC, Intel Xeon)."]}